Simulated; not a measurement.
{"formula": "Na2GeOS2", "space_group": "Cmc2_1", "property": "band gap", "method": {"name": "HSE06, without phonons or spin–orbit coupling, but for the values that name the coupling", "program": "dft", "known_error": "In our tests on 150 semiconductors to which it gave 1 to 4 eV, HSE06 missed the measured gap by 0.3 eV on average, and was up to about 1 eV too narrow in ionic ones."}, "notes": ["Coordinates of k are in the reciprocal axes of the conventional cell."], "values": {"band_gap_eV": 3.68, "gap_type": "indirect", "valence_top_at": "zone-boundary point k = (1, 0, 0)", "conduction_bottom_at": "Γ", "least_direct_gap_eV": 4.09, "least_direct_gap_at": "Γ", "band_gap_with_spin_orbit_eV": 3.68}, "structure": {"cell": {"a": 13.389, "b": 6.821, "c": 5.472}, "sites": [["Na", "8b", 0.1478, 0.1954, 0], ["Ge", "4a", 0, 0.366, 0.4284], ["O", "4a", 0, 0.4026, 0.0933], ["S", "8b", 0.1404, 0.2233, 0.5029]], "relaxed_in": "r²SCAN", "starting_structure": "a calculated one, made by putting other elements into a structure from the Materials Project or the Crystallography Open Database and relaxing it with the learned potential PET-OMat"}, "ground_state": {"method": "r²SCAN", "program": "dft", "energy_above_hull_meV_per_atom": 0, "band_gap_eV": 3.03, "magnetic_order": "none"}, "notes_on_the_results": {"notes": ["Spin–orbit coupling doesn't change the gap in r²SCAN on this structure, and so is taken not to change HSE06's."]}, "run_times": {"this_property": ["HSE06 single point with band energies (12 atoms, 32 k-points, bands at 3 k-points): 18 s on 16 vCPUs (AMD EPYC).", "r²SCAN+SOC single point with band energies (12 atoms, 48 k-points, with a search for the band edges over many further k-points): 37 s on 16 vCPUs (Intel Xeon).", "Together these used 15 vCPU-minutes.", "Of these, the runs added for a study of the band edges with spin–orbit coupling (methods run: r²SCAN+SOC) used 9.9 vCPU-minutes.", "A calculation may also rest on runs that weren't added for it."]}}